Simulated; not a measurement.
{"formula": "Sn3Se2S2", "space_group": "C2/m", "property": "dielectric response", "method": {"name": "r²SCAN perturbation theory for the field, and r²SCAN+rVV10 finite displacements for the vibrations, at 0 K", "program": "dft", "known_error": "In our tests against measurements, in r²SCAN, electronic permittivities of main-group and closed-shell compounds were typically 4% too high (65 crystals), and static ones under 20 were 4% off (85, mostly measured at room temperature)."}, "notes": ["In our tests on crystals that have gaps under 1.5 eV and no Pb or Bi, the electronic permittivity was up to 40% off.", "The indices and the reflectance, at normal incidence, hold well below the gap and above the vibrations, and the polarisability is by Clausius and Mossotti's relation. A single permittivity is a mean over directions, and the single index and the reflectance follow from the mean electronic permittivity. The principal indices are listed lowest first, and the birefringence is their spread.", "Tensors have x along a and y in the plane of a and b, and a Born tensor is that of the atom at its site's listed position, with a row for each direction of the field. An element's sites are numbered in the structure's order.", "The listed frequencies are harmonic, at Γ and transverse, with each degenerate set given once. Stability away from Γ wasn't calculated.", "The values leave out spin–orbit coupling."], "caution": "Some of these results are doubtful; see the notes after them.", "values": {"static_permittivity": 16.6, "electronic_permittivity": 8.33, "ionic_permittivity": 8.25, "refractive_index": 2.89, "principal_refractive_indices": [2.783, 2.857, 3.015], "birefringence": 0.231, "reflectance_below_the_gap": 0.236, "electronic_polarisability_Å3_per_formula_unit": 33.0, "static_permittivity_tensor": [[14.6, 0, -1.5], [0, 21.5, 0], [-1.5, 0, 13.7]], "electronic_permittivity_tensor": [[8.1, 0, -0.15], [0, 9.09, 0], [-0.15, 0, 7.81]], "born_charges_e": [{"site": "Sn1", "mean": 4.38, "tensor": [[4.66, 0, 1.5], [0, 5.42, 0], [1.54, 0, 3.05]]}, {"site": "Sn2", "mean": 2.55, "tensor": [[2.12, 0, -0.58], [0, 3.03, 0], [-0.51, 0, 2.51]]}, {"site": "Se", "mean": -2.12, "tensor": [[-1.92, 0, -0.26], [0, -2.69, 0], [0.11, 0, -1.75]]}, {"site": "S", "mean": -2.62, "tensor": [[-2.53, 0, 0.1], [0, -3.05, 0], [-0.36, 0, -2.28]]}], "infrared_active_frequencies_cm-1": [59, 75, 131, 133, 180, 200, 211, 226, 258], "permittivity_that_each_adds": [1.62, 0.06, 0.09, 2.92, 0.86, 1.15, 0.43, 0.72, 0.4], "other_optical_frequencies_cm-1": [49, 51, 85, 137, 166, 181, 226, 242, 285], "highest_polar_longitudinal_frequency_cm-1": 281}, "structure": {"cell": {"a": 12.36, "b": 3.861, "c": 9.126, "beta": 116.39}, "sites": [["Sn", "2a", 0, 0, 0], ["Sn", "4i", 0.206, 0, 0.7266], ["Se", "4i", 0.1508, 0, 0.3156], ["S", "4i", 0.3713, 0, 0.0372]], "relaxed_in": "r²SCAN+rVV10", "starting_structure": "a calculated one from the Alexandria database"}, "ground_state": {"method": "r²SCAN+rVV10", "program": "dft", "energy_above_hull_meV_per_atom": 44, "magnetic_order": "none"}, "notes_on_the_results": {"notes": ["The least direct gap is only 0.98 eV in r²SCAN+rVV10, whose gaps are usually too narrow, so the electronic permittivity and the figures that grow with it may be too large. In our tests r²SCAN's ε∞ was 7% above measurement in GaAs, but 29% in Cu₂O, whose band edge has d states.", "Of the 8.25 that the ions add to the mean permittivity, 2.92 comes from the vibration at 133 cm⁻¹ (kinetic energy 60% Se and 37% Sn), 1.62 from that at 59 cm⁻¹ (75% Sn, 14% Se and 11% S) and 1.15 from that at 200 cm⁻¹ (77% S and 16% Sn). The polar vibrations' mean frequency, weighted by what each adds and taken over inverse squares, is 106 cm⁻¹.", "The lowest optical vibration's kinetic energy is 71% Sn and 29% Se, and the highest one's 97% S.", "The structure's symmetry forbids piezoelectricity.", "The remaining notes are on the crystal's structure and ground state.", "The crystal's relaxation began in space group P-1 with 7 atoms in the primitive cell, and ended within 0.03 Å of the higher symmetry of space group C2/m.", "At its size, the gap in r²SCAN+rVV10 is typically 20 to 40% too narrow, by our tests, and can be under half the real one."]}, "run_times": {"this_property": ["r²SCAN+rVV10 finite-difference Γ-point phonons with their ground state (7 atoms, 120 k-points): 95 s on 16 vCPUs (AMD EPYC).", "r²SCAN DFPT permittivity and Born charges with their ground state (7 atoms, 120 k-points, further k-points of its own for the field's response): 1.7 min on 16 vCPUs (AMD EPYC).", "Together these used 52 vCPU-minutes."]}}